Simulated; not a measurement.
{"formula": "CaAl2SiO6", "space_group": "Cc", "property": "point defect", "of": {"defect": "Al on Si's site"}, "method": {"name": "HSE06 supercell at one k-point, with the atoms held where r²SCAN left them after a search in PBEsol, and corrected for its size", "program": "VASP 6.6.1, with our DFT code for the band gap and the permittivities, and pydefect 0.10.1 for the correction", "known_error": "This sort of defect wasn't checked systematically, but donors' levels deeper than 0.1 eV were 0.3 eV from measured ones on average, and anion vacancies' 0.5 eV; it binds localised holes less deeply than our study in r²SCAN, by up to 2 eV in the widest gaps."}, "notes": ["Charges from +1 to −1 were calculated, in a supercell of 80 atoms whose images lie 9.6 Å apart. There, at one mean-value k-point, away from Γ, VASP relaxed eleven defect structures with PBEsol, and then, with r²SCAN, the best at each charge that the defect held. A relaxation stops, often at its first step in the second functional, once it is predicted to gain under 4 meV more in the first or 8 meV in the second, and that gain is counted. One that runs out of steps may have up to 50 meV left. The size correction (after Kumagai and Oba) uses a static permittivity of 8.5 to 9.5 by axis.", "Only the nearest neighbours are listed, so longer bonds may be left out.", "The remaining notes are on the crystal's structure and ground state.", "The gap in r²SCAN is typically 20 to 30% too narrow, by our tests."], "caution": "Some of these results are doubtful; see the notes after them.", "structure": {"cell": {"a": 9.631, "b": 8.631, "c": 5.268, "beta": 105.91}, "sites": [["Ca", "4a", 0, 0.1866, 0], ["Al", "4a", 0.0081, 0.4107, 0.5208], ["Al", "4a", 0.2972, 0.402, 0.9695], ["Si", "4a", 0.2223, 0.0963, 0.5418], ["O", "4a", 0.1065, 0.4266, 0.8833], ["O", "4a", 0.1402, 0.2576, 0.4626], ["O", "4a", 0.1626, 0.0111, 0.7714], ["O", "4a", 0.3737, 0.4742, 0.7329], ["O", "4a", 0.3719, 0.2226, 0.0802], ["O", "4a", 0.3973, 0.0898, 0.634]], "relaxed_in": "r²SCAN", "starting_structure": "a calculated one from the Materials Project"}, "values": {"host_band_gap_eV": 6.64, "stable_charges": [0, -1], "further_charges_may_be_stable": true, "transition_levels": [{"charges": "0/-1", "above_valence_band_eV": 0.98, "below_conduction_band_eV": 5.66}]}, "ground_state": {"method": "r²SCAN", "program": "our DFT code", "energy_above_hull_meV_per_atom": 56, "magnetic_order": "none"}, "notes_on_the_results": {"notes": ["VASP then ran HSE06 on two of the defect's structures and on the perfect cell, with the atoms held. Those are the states that were stable in r²SCAN or might become so, and the hybrid hasn't tested any other charge. The valence-band top is the perfect cell's highest level, moved by r²SCAN's step from its k-point to the true top, and the gap of 6.6 eV is HSE06's by our DFT code.", "As the Fermi level rises through the gap, the defect's charge goes from 0 to −1. (0/−1) lies 0.98 eV above the valence-band top and 5.66 eV below the conduction-band bottom. No positive state was found to be stable in the gap (but no starting structure put a second hole into the first one's distortion).", "Counting from the valence-band top, the study from r²SCAN's energies, in the same gap, has (0/−1) at 1.69 eV. That study's energy at a charge of 0 isn't plain r²SCAN's, whose self-interaction tends to spread a carrier. The trapped hole's energy is taken from its orbital, as calculated in the same structure without that carrier.", "At a charge of −1, it has 4 O at 1.70 to 1.77 Å, where Si had 4 O at 1.60 to 1.66 Å. At a charge of 0, with one unpaired electron and 91% of the atoms' spin on two O, it has 4 O at 1.72 to 1.78 Å, where Si had 4 O at 1.60 to 1.66 Å.", "With self-interaction taken out, the study in r²SCAN traps a hole 1.69 eV from the valence-band top, at a charge of 0. Methods can differ by half an eV or more on such a carrier, even on one structure.", "HSE06 often makes so wide a gap too narrow, by a few tenths of an eV or, in the widest, by over 2 eV, so levels may lie further from one edge or both than is given, and one just inside the true gap may be missed.", "The remaining notes are on the crystal's structure and ground state.", "Another structure of this formula, one from the Materials Project in space group C2, lies 36 meV per atom below the crystal."]}, "run_times": {"this_property": ["Our DFT code, r²SCAN single point (20 atoms, 45 k-points): 17 s on 4 vCPUs (Intel Xeon).", "Our DFT code, HSE06 single point with band energies (20 atoms, 30 k-points, bands at 1 k-point): 30 s on 16 vCPUs (AMD EPYC).", "Our DFT code, r²SCAN single point with band energies (20 atoms, 90 k-points, bands at 4 k-points): 17 s on 4 vCPUs (Intel Xeon).", "Our DFT code, r²SCAN DFPT Γ-point phonons, permittivity and Born charges with their ground state (20 atoms, 45 k-points, further k-points of its own for the field's response): 30 s on 16 vCPUs (AMD EPYC).", "pydefect, finite-size charge corrections, 19 runs: 1 to 3 s each on 4 vCPUs, summing to 44 s.", "Its runs, timed or not, include those on the perfect crystal, and the semilocal search for the defect's structures."]}}